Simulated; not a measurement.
{"formula": "GaAl", "space_group": "C2/m", "property": "electric field gradients and quadrupole couplings", "method": {"name": "r²SCAN", "program": "dft", "known_error": "In our tests on 74 crystals, 83 quadrupole couplings of various elements lay typically 10% from the measured ones, and within 25% four times in five, though small ones can be far off."}, "notes": ["The gradients are for atoms at rest. Vzz is the tensor's principal value of largest size. A coupling is the size of eQVzz/h, for the isotope's tabulated quadrupole moment Q (Stone, IAEA, INDC(NDS)-0833, 2021)."], "caution": "Some of these results are doubtful; see the notes after them.", "structure": {"cell": {"a": 4.954, "b": 2.903, "c": 4.882, "beta": 109.35}, "sites": [["Ga", "2a", 0, 0, 0], ["Al", "2d", 0, 0.5, 0.5]], "relaxed_in": "r²SCAN", "starting_structure": "a calculated one from the Alexandria database"}, "values": {"sites": {"Ga": {"Vzz_1e21_V_per_m2": -2.71, "asymmetry": 0.17, "isotope": "69Ga", "quadrupole_coupling_size_MHz": 11.2, "highest_NQR_line_MHz": 5.62}, "Al": {"Vzz_1e21_V_per_m2": 0.64, "asymmetry": 0.39, "Vzz_axis": "at 36° to its shortest bond (to Ga)", "isotope": "27Al", "quadrupole_coupling_size_MHz": 2.29, "highest_NQR_line_MHz": 0.666}}}, "ground_state": {"method": "r²SCAN", "program": "dft", "energy_above_hull_meV_per_atom": 92, "magnetic_order": "none"}, "notes_on_the_results": {"notes": ["By Löwdin's projections, Al's p orbital along the axis of Vzz holds 0.60 electrons, and the two across it 0.65 each on average. These counts move charge from anions to cations, so they compare only between sites with like neighbours, and to about 0.03 electron. In our tests an imbalance of under 0.2 electron followed the gradient poorly.", "At Ga, a coarser mesh of k-points may change the gradient by up to a quarter, or by 0.04 × 10²¹ V/m² where it is small.", "The remaining notes are on the crystal's structure and ground state.", "The crystal's structure is within 0.1 Å of space group R-3m.", "The crystal's relaxation began in space group P-1 with 2 atoms in the primitive cell, and ended within 0.03 Å of the higher symmetry of space group C2/m."]}, "run_times": {"this_property": ["r²SCAN single point with electric field gradients, 2 runs (2 atoms): 15 s (12,180 k-points) and 32 s (31,920 k-points) on 16 vCPUs (AMD EPYC).", "r²SCAN single point (2 atoms, 6,072 k-points): 11 s on 16 vCPUs (AMD EPYC).", "Together these used 15 vCPU-minutes."]}}